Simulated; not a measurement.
{"formula": "RbKPbS2", "space_group": "C2/m", "property": "band gap", "method": {"name": "HSE06, without phonons or spin–orbit coupling, but for the values that name the coupling", "program": "dft", "known_error": "In our tests on 150 semiconductors to which it gave 1 to 4 eV, HSE06 missed the measured gap by 0.3 eV on average, and was up to about 1 eV too narrow in ionic ones."}, "notes": ["HSE06's band edges were sought on its k-mesh, at points where the ground state's bands lie at or near their edges, and where its own levels pointed to a narrower gap. So a place that symmetry doesn't fix is usually taken from those bands, and is only rough.", "The change that spin–orbit coupling makes to the gap is from HSE06 made self-consistent with it.", "In our tests on 16 gaps under 4 eV, HSE06 with the coupling was 0.2 eV narrower than measured on average, and it can be 1 eV narrower in an ionic crystal.", "Coordinates of k are in the reciprocal axes of the conventional cell."], "values": {"band_gap_eV": 1.6, "gap_type": "indirect", "valence_top_at": "near k = (1, 0.2, 0)", "conduction_bottom_at": "zone-boundary point k = (1, 0, −0.5)", "least_direct_gap_eV": 1.92, "least_direct_gap_at": "near k = (1, 0, −0.22)", "band_gap_with_spin_orbit_eV": 1.55, "least_direct_gap_with_spin_orbit_eV": 1.86}, "structure": {"cell": {"a": 16.202, "b": 4.396, "c": 10.823, "beta": 102.56}, "sites": [["Rb", "4i", 0.1258, 0, 0.1271], ["K", "4i", 0.1647, 0, 0.564], ["Pb", "4i", 0.4827, 0, 0.3282], ["S", "4i", 0.0684, 0, 0.8185], ["S", "4i", 0.3561, 0, 0.6508]], "relaxed_in": "r²SCAN+rVV10", "starting_structure": "a calculated one from the Alexandria database"}, "ground_state": {"method": "r²SCAN+rVV10", "program": "dft", "energy_above_hull_meV_per_atom": 92, "band_gap_eV": 1.24, "band_gap_with_spin_orbit_eV": 1.19, "magnetic_order": "none"}, "run_times": {"this_property": ["HSE06 single point with band energies (10 atoms, 48 k-points, bands at 2 k-points): 26 s on 32 vCPUs (Intel Xeon).", "HSE06 single point with band energies (10 atoms, 10 k-points, bands at 1 k-point): 10 s on 16 vCPUs (Intel Xeon).", "HSE06+SOC single point with band energies (10 atoms, 10 k-points, bands at 1 k-point): 62 s on 16 vCPUs (Intel Xeon).", "Together these used 33 vCPU-minutes."]}}